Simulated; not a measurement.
{"formula": "SrTiF5", "space_group": "C2/c", "property": "band gap and magnetic moments under pressure", "method": {"name": "r²SCAN+U (U = 1.4 eV on Ti), from cells of slightly less and more volume with the shape and atoms relaxed, at 0 K", "program": "dft", "known_error": "In our tests of r²SCAN on nine mostly stiff crystals without moments, the gap's dE/d ln V was on average 1.0 eV from the measured one and its dE/dP 7 meV per GPa, though a soft crystal's error per GPa can be many times that, and those tests say nothing of a magnet's slopes."}, "notes": ["The remaining notes are on the crystal's structure and ground state.", "In our tests on five chlorides and bromides, the gap in r²SCAN with a U was up to 1.5 eV too narrow. We have tested no fluoride, whose gap may be several eV too narrow.", "r²SCAN+U can choose the wrong magnetic order, or give one to a crystal that really has none.", "A U can give moments to a compound with one d electron that really has none, as it does the metal SrVO₃, and VO₂, whose ions really pair."], "caution": "Some of these results are doubtful; see the notes after them.", "structure": {"cell": {"a": 6.808, "b": 7.237, "c": 7.594, "beta": 96.72}, "sites": [["Sr", "4e", 0, 0.485, 0.25], ["Ti", "4a", 0, 0, 0], ["F", "4e", 0, 0.1229, 0.25], ["F", "8f", 0.1125, 0.2128, 0.6177], ["F", "8f", 0.2172, 0.4321, 0.0176]], "relaxed_in": "r²SCAN+U (U = 1.4 eV on Ti)", "starting_structure": "a calculated one from the Alexandria database"}, "values": {"gap_slope_with_pressure_meV_per_GPa": -16.6, "gap_slope_with_log_volume_eV": 0.83, "least_direct_gap_slope_with_log_volume_eV": 0.77, "log_moment_slope_with_log_volume": 0.08, "hydrostatic_bulk_modulus_GPa": 50.3}, "ground_state": {"method": "r²SCAN+U", "program": "dft", "energy_above_hull_meV_per_atom": 31, "band_gap_eV": 2.28, "magnetic_order": "antiferromagnetic", "kind_of_order_is_decided_in_this_method": false}, "notes_on_the_results": {"notes": ["With 2% less and more volume (steps of 0.02 in ln V), and the shape and atoms relaxed, in the same magnetic order, the pressure changes by +1.11 and −0.91 GPa, which is a bulk modulus of 50.3 GPa. Each 1% of volume changes a by 0.54%, b by 0.38% and c by 0.05%, and the angles too.", "The r²SCAN+U gap changes by −18 meV when squeezed and by +16 meV when stretched, so dE/d ln V is 0.83 eV and dE/dP is −16.6 meV per GPa.", "The least direct gap changes by −17 meV when squeezed and by +14 meV when stretched, so its dE/d ln V is 0.77 eV and its dE/dP is −15.3 meV per GPa.", "The integral of the spin density's size, which is 0.15 μB per atom, changes by −0.19% when squeezed and by +0.14% when stretched, so d ln m/d ln V is 0.08.", "In this method a strain lowers the structure's energy, so it is mechanically unstable, and these results are for it with its symmetry kept.", "A slope of under 1 eV in the volume is within the method's error, so even its sign is unsure.", "The remaining notes are on the crystal's structure and ground state.", "Another structure of this formula, one from the Materials Project in space group P2_1/c, lies 26 meV per atom below the crystal.", "The magnetic order is undecided, since the lowest states are too close to rank with confidence.", "The gap depends on the order: in r²SCAN+U and on the same k-points, another state, with a net moment of 1.0 μB per formula unit, has a gap that is 0.13 eV narrower."]}, "run_times": {"this_property": ["r²SCAN+U relaxation in a fixed cell, 9 runs (14 atoms, 216 k-points, spin-polarised): from 28 s (4 steps) to 1.8 min (5 steps) on 16 vCPUs, summing to 8.4 min.", "r²SCAN+U single point with band energies, 3 runs (14 atoms, 216 k-points, spin-polarised): from 11 s (bands at 89 k-points) to 39 s (bands at 84 k-points) on 16 vCPUs, summing to 63 s.", "Together these used 2.5 vCPU-hours."]}}